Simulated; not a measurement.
{"formula": "La2WTe6O18", "space_group": "P3c1", "property": "electric field gradients and quadrupole couplings", "method": {"name": "r²SCAN+rVV10", "program": "dft", "known_error": "In our tests on 74 crystals, 83 quadrupole couplings of various elements lay typically 10% from the measured ones, and within 25% four times in five, though small ones can be far off."}, "notes": ["The gradients are for atoms at rest. Vzz is the tensor's principal value of largest size. A coupling is the size of eQVzz/h, for the isotope's tabulated quadrupole moment Q (Stone, IAEA, INDC(NDS)-0833, 2021). A site's number counts its element's sites in the structure's order.", "Spin–orbit coupling is left out, which can move the gradients at and beside W and Te. In our tests it moved some heavy elements' by next to nothing, and Bi's in Bi₂Se₃ by over half.", "We haven't compared a gradient at W with measurement, so the known error doesn't cover it.", "The remaining notes are on the crystal's structure and ground state.", "The gap in r²SCAN+rVV10 is typically 20 to 30% too narrow, by our tests."], "values": {"sites": {"La1": {"Vzz_1e21_V_per_m2": 5.08, "asymmetry": 0.0, "Vzz_axis": "along c", "isotope": "139La", "quadrupole_coupling_size_MHz": 25.3, "highest_NQR_line_MHz": 5.42}, "La2": {"Vzz_1e21_V_per_m2": 3.73, "asymmetry": 0.0, "Vzz_axis": "along c", "isotope": "139La", "quadrupole_coupling_size_MHz": 18.6, "highest_NQR_line_MHz": 3.98}, "W": {"Vzz_1e21_V_per_m2": -5.21, "asymmetry": 0.0}, "Te1": {"Vzz_1e21_V_per_m2": -51.1, "asymmetry": 0.45}, "Te2": {"Vzz_1e21_V_per_m2": -53.1, "asymmetry": 0.63}, "O1": {"Vzz_1e21_V_per_m2": -7.87, "asymmetry": 0.0, "isotope": "17O", "quadrupole_coupling_size_MHz": 4.87, "highest_NQR_line_MHz": 1.46}, "O2": {"Vzz_1e21_V_per_m2": -6.34, "asymmetry": 0.0, "isotope": "17O", "quadrupole_coupling_size_MHz": 3.93, "highest_NQR_line_MHz": 1.18}, "O3": {"Vzz_1e21_V_per_m2": 1.46, "asymmetry": 0.0, "isotope": "17O", "quadrupole_coupling_size_MHz": 0.906, "highest_NQR_line_MHz": 0.272}, "O4": {"Vzz_1e21_V_per_m2": 11.3, "asymmetry": 0.27, "isotope": "17O", "quadrupole_coupling_size_MHz": 7.02, "highest_NQR_line_MHz": 2.08}, "O5": {"Vzz_1e21_V_per_m2": 12.6, "asymmetry": 0.4, "isotope": "17O", "quadrupole_coupling_size_MHz": 7.8, "highest_NQR_line_MHz": 2.27}, "O6": {"Vzz_1e21_V_per_m2": 11.4, "asymmetry": 0.32, "isotope": "17O", "quadrupole_coupling_size_MHz": 7.04, "highest_NQR_line_MHz": 2.07}, "O7": {"Vzz_1e21_V_per_m2": 11.9, "asymmetry": 0.53, "isotope": "17O", "quadrupole_coupling_size_MHz": 7.38, "highest_NQR_line_MHz": 2.11}, "O8": {"Vzz_1e21_V_per_m2": 2.4, "asymmetry": 0.7, "isotope": "17O", "quadrupole_coupling_size_MHz": 1.49, "highest_NQR_line_MHz": 0.413}}}, "structure": {"cell": {"a": 6.794, "c": 20.144}, "sites": [["La", "2a", 0, 0, 0], ["La", "2b", "1/3", "2/3", 0.0136], ["W", "2c", "2/3", "1/3", 0.0349], ["Te", "6d", 0.0307, 0.3339, 0.1717], ["Te", "6d", 0.0344, 0.3324, 0.8416], ["O", "2a", 0, 0, 0.3497], ["O", "2b", "1/3", "2/3", 0.1544], ["O", "2c", "2/3", "1/3", 0.1243], ["O", "6d", 0.0482, 0.2979, 0.0803], ["O", "6d", 0.0918, 0.4295, 0.3166], ["O", "6d", 0.0949, 0.3624, 0.9316], ["O", "6d", 0.2414, 0.0044, 0.6953], ["O", "6d", 0.4228, 0.0848, 0.5044]], "relaxed_in": "r²SCAN+rVV10", "starting_structure": "a calculated one from the Alexandria database"}, "ground_state": {"method": "r²SCAN+rVV10", "program": "dft", "energy_above_hull_meV_per_atom": 3, "magnetic_order": "none"}, "run_times": {"this_property": ["r²SCAN+rVV10 single point with electric field gradients (54 atoms, 72 k-points): 41 s on 16 vCPUs (AMD EPYC)."]}}